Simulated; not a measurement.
{"step": "SiCl2F2* → SiClF2* + Cl*", "face": "CsCl-type RuSi(110)", "about": "Part of a network of reactions for the thermal atomic layer deposition of RuSi on itself. The slab was cut from the crystal at rev-vdW-DF2's lattice (a = 2.931 Å), and is 6.3 Å thick, with its lowest 50% of atoms held and Ru and Si outermost. In rev-vdW-DF2 it had the lowest surface energy of 8 endings of 5 low-index faces that aren't polar, each in its smallest cell, at chemical potentials midway between those of the film's equilibria with its two neighbouring solids. In rev-vdW-DF2's tests of this slab with Cl, CO and an adatom, a finer k-mesh than the energies' moved an energy of adsorption by up to 0.03 eV (1.5%), a wider cell (where the site was the same) by 0.02 eV (1.1%), and more held layers by 0.04 eV (2.2%), where the percentages are of those energies' mean size. The film is taken to be this form of the crystal, though it may grow in another, or be amorphous.", "method": "Plane-wave PAW DFT in our DFT code. rev-vdW-DF2 made the structures and vibrations, from starts that learned potentials proposed, and r²SCAN+rVV10, optB88-vdW and RPBE are single points on those structures. optB88-vdW is close kin to rev-vdW-DF2, so their agreement shows little, and RPBE has no dispersion, so it binds large fragments too weakly. A star marks what is adsorbed. Each fragment is alone in its cell on a clean face, where a film that grows is crowded and rough. Energies are electronic, with no zero-point energy unless they say so. The slab is Ru32Si32, with its lowest 32 atoms held, in a cell of 0.97 nm² by 25 Å, with a dipole correction. Its k-mesh is 2×2 shifted for structures and 3×3 for energies, which are extrapolated from a Gaussian smearing of 0.2 eV. Each energy had a search for lower electronic states. rev-vdW-DF2's also tested for a magnet, and the other methods have spin only where it found one. Wavenumbers are with the slab held still, so by the reduced mass the stretch of a bond to one of its atoms is too low, by up to about half where that atom is much the lighter. Reactants and products are each at their lowest found, and apart, from runs that aren't among those timed here. For a metal complex that any cycle doses, a whole silane, H2, O2, O3 and N2O, that is only among the forms in which it lands from the gas. Free molecules and solids were relaxed in rev-vdW-DF2 too, in cells and meshes of their own, and each method has one cutoff for them and the slab. Atoms count as bonded within 1.22 times the sum of their covalent radii plus 0.1 Å, and hollows of different stacking aren't told apart.", "search": "The learned potential PET-MAD began 18 scans and 40 guesses with the bonds half made, and refined the lowest, which it also tried at 24 other places. Another learned potential climbed from 32 copies of the lowest tops. DFT tried 3 of the lowest paths, and a lower one may exist. Moves between sites and conformers are taken to be faster than the step. One calculator jumped between all these structures, which is the likely cause of any warning on its trajectory's energy.", "known_errors": ["Against 15 barriers of small molecules on Ru, Rh, Ir and NiAl, derived from measurements (three are those of functionals that match molecular beams, one of them RPBE), the mean absolute error was 0.41 eV (46% of the mean size) in rev-vdW-DF2, 0.50 (55%) in r²SCAN+rVV10, 0.35 (39%) in optB88-vdW and 0.16 (18%) in RPBE. On average rev-vdW-DF2 put the 7 from the gas 0.56 eV (77%) too low, the 5 splittings on the surface 0.29 eV (31%) too low and the 3 recombinations 0.28 eV (22%) too high. In rev-vdW-DF2, 29 differences between them of over 0.2 eV (0.87 on average) were 58% off, and 86% had the right sign. So rev-vdW-DF2 missed our pass mark (0.2 eV and 25%, with differences under 50% off and 85% right in sign). RPBE met it. Trends between faces are barely tested. No measured case had a halogen, a precursor or a large ligand, or was on Mo or a silicide.", "A random 162 steps were searched again on PET-MAD alone, about three times as hard and from another seed. In rev-vdW-DF2 its top was over 0.1 eV lower (about 14% of a typical barrier) in 24, and that much higher in 11. Only 10 of the lower ones were converged saddles that lead to the products, and those were at most 0.5 eV lower.", "As a test of the program alone, VASP made r²SCAN+rVV10 single points on the same structures for 1099 steps of smaller fragments without spin. Its barriers differed from our DFT code's by a mean 0.004 eV (0.6% of their mean size), and by at most 0.03."], "outcome": "The top is a saddle that was converged on DFT's forces, with a negative curvature along its mode. DFT relaxations from its two sides gave the structures before and after it. Those could stop at 0.05 eV/Å, so either may be a shelf and no true minimum.", "top_above_the_reactants_eV": {"rev-vdW-DF2": 0.62, "r²SCAN+rVV10": 0.67, "optB88-vdW": 0.73, "RPBE": 1.14, "range": "0.52 eV, 66% of their mean size (0.11 eV without RPBE)"}, "top_above_the_free_molecule_eV": {"rev-vdW-DF2": 0.29, "r²SCAN+rVV10": 0.25, "optB88-vdW": 0.3, "RPBE": 1.39, "range": "1.14 eV, 204% of their mean size (0.05 eV without RPBE)", "signs": "agree"}, "reaction_energy_eV": {"rev-vdW-DF2": -0.97, "r²SCAN+rVV10": -0.93, "optB88-vdW": -0.85, "RPBE": -0.47, "range": "0.50 eV, 62% of their mean size (0.12 eV without RPBE)", "signs": "agree"}, "rates": {"about": "By transition-state theory, at kT/h over the highest in free energy of the top and the two sides, with no tunnelling, diffusion or count of equivalent paths. Where two fragments meet, a constant is per site, and is to be multiplied by both coverages. The adsorbate's atoms vibrate harmonically on a rigid slab, with imaginary modes and those under 50 cm⁻¹ raised to that, which understates the entropy of what is loosely bound.", "°C": [200, 300, 400], "forward": {"rev-vdW-DF2_zero_point_change_to_the_top_eV": -0.02, "rev-vdW-DF2_prefactor_over_the_top_at_300_°C_per_s": "3.8e+11", "log10_rate_constant_per_s": {"rev-vdW-DF2": [5.2, 6.3, 7.1], "r²SCAN+rVV10": [4.7, 5.9, 6.7], "optB88-vdW": [4.1, 5.4, 6.3], "RPBE": [-0.3, 1.8, 3.2], "range": [5.5, 4.5, 3.9], "range_without_RPBE": [1.1, 0.9, 0.8]}}, "backward": {"rev-vdW-DF2_zero_point_change_to_the_top_eV": 0.01, "rev-vdW-DF2_prefactor_over_the_top_at_300_°C_per_s": "1.1e+12", "log10_rate_constant_per_s": {"rev-vdW-DF2": [-5.0, -2.0, 0.0], "r²SCAN+rVV10": [-5.1, -2.1, 0.0], "optB88-vdW": [-4.8, -1.9, 0.2], "RPBE": [-5.2, -2.2, -0.1], "range": [0.4, 0.3, 0.3], "range_without_RPBE": [0.3, 0.2, 0.2]}}, "from_the_gas": {"about": "Of an ideal gas that is trapped at every collision, and then either leaves or takes this step, on 15 sites a nm².", "collisions_per_site_and_s_at_10_Pa": [6900.0, 6300.0, 5800.0], "log10_chance_per_collision": {"rev-vdW-DF2": [-7.9, -7.2, -6.6], "r²SCAN+rVV10": [-7.5, -6.8, -6.3], "optB88-vdW": [-8.0, -7.3, -6.7], "RPBE": [-19.7, -16.9, -14.9], "range": [12.2, 10.1, 8.6], "range_without_RPBE": [0.5, 0.5, 0.4]}}}, "in_rev-vdW-DF2": {"apart": {"SiCl2F2*": "no bond to the slab", "Cl*": "Cl to 2 Ru", "SiClF2*": "Si to 1 Ru; Cl to 1 Ru"}, "along_the_path": {"before": {"eV_against_the_top_on_the_structures_mesh": -0.62, "parting_Si2–Cl5_Å": 2.03, "bonded": "no bond to the slab"}, "top": {"eV_against_the_top_on_the_structures_mesh": 0.0, "parting_Si2–Cl5_Å": 2.14, "bonded": "Si to 1 Ru; Cl to 1 Ru (×2)"}, "after": {"eV_against_the_top_on_the_structures_mesh": -1.62, "parting_Si2–Cl5_Å": 5.03, "bonded": "Si to 1 Ru; Cl to 1 Ru; Cl to 2 Ru and 1 Si"}}, "at_the_top": {"bonds_to_the_slab_Å": {"Si2–Ru(s)": [2.78], "Cl4–Ru(s)": [2.51], "Cl5–Ru(s)": [2.6]}, "own_bonds_Å": {"F1–Si2": 1.61, "Si2–F3": 1.6, "Si2–Cl4": 2.15, "Si2–Cl5": 2.14}, "bader_charge_e": -0.26, "bader_charges_e": {"F1": -0.84, "Si2": 2.73, "F3": -0.86, "Cl4": -0.65, "Cl5": -0.65}, "work_function_eV": {"clean": 5.14, "with_it": 5.34}, "d_band_centre_of_the_bonded_atoms_when_clean_eV": -1.33, "largest_move_of_a_slab_atom_Å": 0.3, "wavenumbers_cm-1": "61i 40 59 71 78 129 164 176 225 293 313 381 471 804 855", "structure_Å": "F1 0.00 0.00 4.29; Si2 -0.21 0.25 2.72; F3 -1.38 1.35 2.78; Cl4 -0.94 -1.75 2.44; Cl5 1.77 1.01 2.47; Ru(s) 0.72 0.61 0.12; Ru(s) -0.85 -1.87 -0.07"}}, "notes": ["SiCl2F2* is taken as it lands from the gas, with no full bond from its Si to the slab. A form with one may be much lower, and may be the one in which it lands on another face.", "In RPBE the reactant lies above the free molecule at this structure, so that method's rates here mean little."], "run_times": ["a search for a fragment's poses with the learned potential PET-MAD (69 atoms): 282 s on 16 vCPUs (AMD EPYC).", "a search for a step's saddles with the learned potential PET-MAD (69 atoms): 2,665 s on 16 vCPUs (Intel Xeon).", "rev-vdW-DF2 search for a saddle and its ends in our DFT code, with the learned potential PET-MAD choosing the steps, 2 runs (69 atoms): 437 to 1,340 s each on 16 vCPUs (AMD EPYC, Intel Xeon).", "rev-vdW-DF2 relaxation of a slab in our DFT code (64 atoms): 22 s on 16 vCPUs (AMD EPYC).", "rev-vdW-DF2 single point on a slab in our DFT code, with a search for lower electronic states, 3 runs (64 to 69 atoms): 13 to 173 s each on 16 vCPUs (AMD EPYC).", "r²SCAN+rVV10 single point on a slab in our DFT code, with a search for lower electronic states, 2 runs (64 to 69 atoms): 79 to 156 s each on 16 vCPUs (AMD EPYC, Intel Xeon).", "optB88-vdW single point on a slab in our DFT code, with a search for lower electronic states, 2 runs (64 to 69 atoms): 22 to 32 s each on 16 vCPUs (AMD EPYC).", "RPBE single point on a slab in our DFT code, with a search for lower electronic states, 2 runs (64 to 69 atoms): 19 to 23 s each on 16 vCPUs (AMD EPYC).", "searches for saddles and their ends with a learned potential, and not DFT (69 atoms): 22 s on one shared H100.", "rev-vdW-DF2 force constants of an adsorbate by finite differences in our DFT code (69 atoms): 281 s on 16 vCPUs (AMD EPYC)."]}